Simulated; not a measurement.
{"formula": "Bi2O2Se", "space_group": "C2/c", "property": "point defect", "of": {"defect": "Gd on Bi's site"}, "method": {"name": "HSE06 supercell at one k-point, with the atoms held where r²SCAN+rVV10 left them after a search in PBEsol, and corrected for its size, with the 4f electrons of Gd held in the core, as many as Gd³⁺ has", "program": "VASP 6.6.1, with our DFT code for the band gap and the permittivities, and pydefect 0.10.1 for the correction", "known_error": "This sort of defect wasn't checked systematically, but donors' levels deeper than 0.1 eV were 0.3 eV from measured ones on average, and anion vacancies' 0.5 eV; any level at which the 4f shell of Gd gains or loses an electron is missing, and so is any charge that needs one."}, "notes": ["Charges from +2 to −2 were calculated, in a supercell of 50 atoms whose images lie 9.7 Å apart. There, at one mean-value k-point, away from Γ, VASP relaxed 16 defect structures with PBEsol, and then, with r²SCAN+rVV10, the best at each charge that the defect held. A relaxation stops, often at its first step in the second functional, once it is predicted to gain under 4 meV more in the first or 8 meV in the second, and that gain is counted. One that runs out of steps may have up to 50 meV left. The size correction (after Kumagai and Oba) uses a static permittivity of 26 to 99 by axis.", "An electron that might trap itself beside it wasn't sought. This Gd has no valence electron left to give once the defect's charge is 0, so at +2 the further holes are on the host's atoms. Only the nearest neighbours are listed, so longer bonds may be left out.", "The remaining notes are on the crystal's structure and ground state.", "Without spin–orbit coupling, the gap in r²SCAN+rVV10 of a compound of Pb, Bi or Po can be far wider than the real one, as it is in PbTe and Bi₂Te₃.", "With spin–orbit coupling a gap in r²SCAN+rVV10 is usually too narrow, so it needn't be nearer the real one than the gap without."], "caution": "Some of these results are doubtful; see the notes after them.", "values": {"host_band_gap_eV": 1.61, "stable_charges": [2, 0], "transition_levels": [{"charges": "+2/0", "above_valence_band_eV": 0.74, "below_conduction_band_eV": 0.87}]}, "structure": {"cell": {"a": 9.985, "b": 6.789, "c": 6.963, "beta": 123.51}, "sites": [["Bi", "8f", 0.1355, 0.1845, 0.1679], ["O", "8f", 0.1146, 0.0965, 0.4808], ["Se", "4e", 0, 0.576, 0.25]], "relaxed_in": "r²SCAN+rVV10", "starting_structure": "a calculated one from the Alexandria database"}, "ground_state": {"method": "r²SCAN+rVV10", "program": "our DFT code", "energy_above_hull_meV_per_atom": 127, "magnetic_order": "none"}, "repeats": [{"of": "the study of a defect in HSE06", "report": ["The defect wasn't repeated, since our DFT code hasn't been set up here with Gd's 4f electrons held in the core."]}], "notes_on_the_results": {"notes": ["VASP then ran HSE06 on four of the defect's structures and on the perfect cell, with the atoms held. Those are the states that were stable in r²SCAN or might become so, and the hybrid hasn't tested any other charge. The valence-band top is the perfect cell's highest level, moved by r²SCAN's step from its k-point to the true top, and the gap of 1.6 eV is HSE06's by our DFT code. These values leave out spin–orbit coupling, which narrows the ground state's gap by 0.18 eV.", "As the Fermi level rises through the gap, the defect's charge goes from +2 to 0. (+2/0) lies 0.74 eV above the valence-band top and 0.87 eV below the conduction-band bottom. It takes more than one electron at once (negative U), and there the charge +1 lies 0.37 eV higher. No negative state was found to be stable in the gap.", "Counting from the valence-band top, the study from r²SCAN+rVV10's energies, in the same gap, has (+2/0) at 0.62 eV.", "At a charge of 0, it has 4 O at 2.24 to 2.39 Å and 2 Se at 3.00 to 3.25 Å, where Bi had 4 O at 2.19 to 2.77 Å and 2 Se at 2.93 to 3.17 Å. At a charge of +2, it has 4 O at 2.24 to 2.38 Å and 3 Se at 2.98 to 3.29 Å, where Bi had 4 O at 2.19 to 2.77 Å and 2 Se at 2.93 to 3.17 Å, and lies 0.3 Å off the site, and two Se have formed a bond of 2.40 Å.", "The 4f electrons of Gd are held in the core, so any band edge, level or trapping that they would bring is left out. Not every starting structure settled in the search for a distortion that traps a hole at a charge of 0, so a lower state at a charge of +1 may have been missed.", "The remaining notes are on the crystal's structure and ground state.", "The crystal lies 127 meV per atom above another structure of this formula, one from the Materials Project in space group I4/mmm."]}, "run_times": {"this_property": ["Our DFT code, r²SCAN single point, 2 runs (10 atoms): 6 s (48 k-points) and 16 s (6×6×6 k-mesh) on 4 vCPUs (AMD EPYC).", "Our DFT code, r²SCAN single point with band energies, 3 runs (10 atoms, 48 k-points): from 7 s (bands at 48 k-points) to 12 s (bands at 98 k-points) on 4 vCPUs (AMD EPYC), summing to 26 s.", "Our DFT code, HSE06 single point with band energies (10 atoms, 80 k-points, bands at 8 k-points): 2.4 min on 16 vCPUs (AMD EPYC).", "Our DFT code, r²SCAN single point with band energies (10 atoms, 100 k-points, bands at 4 k-points): 19 s on 4 vCPUs (AMD EPYC).", "Our DFT code, r²SCAN DFPT Γ-point phonons, permittivity and Born charges with their ground state (10 atoms, 80 k-points, further k-points of its own for the field's response): 72 s on 16 vCPUs (AMD EPYC).", "pydefect, finite-size charge corrections, 20 runs: 2 to 4 s each on 4 vCPUs (AMD EPYC), summing to 43 s.", "Its runs, timed or not, include those on the perfect crystal, and the semilocal search for the defect's structures."]}}